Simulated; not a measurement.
{"material": "amorphous SiO₂", "defect": "interstitial Ag", "method": "These results are calculated by density functional theory, in the hybrid HSE06 unless a key names another functional. The film is modelled by 6 periodic cells, with no surface, which were chosen from 12 for a low energy, a wide gap and few dangling bonds. First the learned potential PET-MAD-S 1.6 quenched them from the melt at about 80 K/ps, with springs to keep hot anions from pairing. r²SCAN then aged each by keeping whichever of over 100 local disturbances lowered it, and r²SCAN+rVV10 relaxed it to zero stress. Plain r²SCAN then relaxed its atoms once more. Each site is a random hollow of a cell. The film only relaxes about the defect, and isn't melted or annealed with it, so an impurity that was there during growth may be bonded otherwise. The search can move the defect by a bond or more, and to another place at each charge. Our plane-wave PAW DFT code relaxed each charge at fixed volume and spin, first in r²SCAN (500 eV) from distorted starts and from the neighbouring charges' structures, and then in HSE06 (450 eV) from the best of those, at the k-point (¼, ¼, ¼), with Γ too for the band edges. Spin–orbit coupling and zero-point motion are left out. Charged cells have Kumagai and Oba's correction, and vertical levels that of Gake et al., both in our own code, with the film's dielectric constants from perturbation theory in r²SCAN, at Γ in one to three of its cells.", "known_error": "In our tests, mostly on vacancies, H and main-group guests in oxides and nitrides, a site's thermodynamic level in HSE06 moved by 0.05 eV in VASP at the same structures (root mean square), by 0.2 in a cell four times as large, and by 0.2 with 60% more starts, which moved a mean of six sites by 0.1. Most hardly moved, and a few by 1 eV or more. Those starts moved HSE06's vertical levels by 0.4 eV, and formation energies in both HSE06 and r²SCAN by 0.2, apart from two sites in Si₃N₄. Where we compared them, HSE06's gaps of such cells lay from about 1.5 eV under measured ones (SiO₂ and AlN) to about 1 over (Nb₂O₅), so whether a level near an edge is in a real film's gap isn't settled.", "check_against_measurements": "In HSE06, eleven vertical levels in amorphous oxides were 0.9 eV from measured absorption, photoemission and detrapping energies (root mean square), which misses our bar of 0.6, though an absorption also has the attraction that these leave out. The error in a change was 1.2 eV, against 2.1 for predicting none. HSE06's thermodynamic levels in two silicate glasses failed against redox potentials in melts: under 80% of pairs were in order, and changes were worse than predicting none. A melt compensates each charge and these cells don't, and the errors follow the defect's charge, by about 1 eV for each unit.", "warnings": ["Some of these results are doubtful; see the notes after them."], "definitions": "A level is the Fermi level at which two relaxed charges are equal in energy, whatever barrier lies between them. A vertical level keeps the atoms of its first charge, and has no attraction between electron and hole. Each method's edges are its own highest filled and lowest empty levels of the same cell with nothing added. They can be tail states, and they and the film's own traps can lie on the miscoordinated atoms that a fast quench leaves. U is the level at which a charge gains an electron less that at which it loses one. It is given only at sites where every carrier is on or beside the defect, and the spin on the Ag changes in both steps with no bond between anions made or broken, so its mean needn't be the difference of the mean levels. A carrier counts as spread if under about half of it lies in a sphere of 15 atoms' volume. So small a cell can't hold a shallow, hydrogen-like state. A state with no unpaired electron is spin-restricted. Each method has its own state of each charge, which is the lowest that it found, except that one with a spread carrier has to be 0.7 eV lower to count, and one with a carrier trapped elsewhere 0.5 eV. Charges that weren't tried can be lower, as the film itself can trap further carriers. A bond is any contact within 0.45 Å of the covalent radii's sum that no third atom bridges at over 80°. Formation energies have the Fermi level at the method's own valence edge, and exchange atoms with fcc Ag. They leave out what the glass itself gained, where undoing the defect shows a gain. If the Ag held all the change, its formal valence would be the charge. An atom's spin or share is that in its Voronoi cell.", "charges_tried": ["+2", "+1", "0", "−1"], "charges_left_out_as_too_large_for_the_cell": ["+3"], "site": "5 of 6", "place_angstrom": [6.49, 8.43, 8.64], "the_host_cells_atoms_by_number_of_bonds_in_r2scan": {"O": {"2": 72}, "Si": {"4": 36}}, "structure_before_relaxing_made_from_the_r2scan_host": {"lattice_angstrom": [[11.877, -0.06, -0.297], [-0.068, 11.385, -0.465], [-0.317, -0.476, 11.243]], "positions_angstrom": {"O1": [5.76, 6.25, 10.24], "O2": [6.48, -0.36, 7.38], "O3": [9.84, 4.15, 0.96], "O4": [4.8, 6.81, 7.69], "O5": [5.25, 3.54, -0.12], "O6": [11.4, 9.49, 7.95], "O7": [1.22, 1.02, 10.57], "O8": [0.94, 4.47, 8.99], "O9": [3.06, 2.71, 9.34], "O10": [4.76, 6.53, 3.7], "O11": [6.75, 5.13, 1.15], "O12": [8.39, 1.08, 6.36], "O13": [3.46, 5.29, 9.33], "O14": [11.2, 0.19, 5.59], "O15": [4.84, 10.05, 8.8], "O16": [8.43, 9.53, -0.23], "O17": [0.31, 7.93, 6.27], "O18": [10.52, 5.15, 7.31], "O19": [1.69, 4.62, 3.09], "O20": [1.73, 10.85, 5.32], "O21": [11.64, 9.66, 3.37], "O22": [7.74, 4.56, 10.16], "O23": [7.79, 10.16, 4.8], "O24": [3.38, 1.71, 6.04], "O25": [1.14, 8.69, 1.66], "O26": [3.09, -0.08, 7.99], "O27": [7.16, 10.96, 9.42], "O28": [11.54, 10.78, 1.01], "O29": [11.13, 3.67, 3.34], "O30": [5.88, 9.14, 3.41], "O31": [1.48, 3.14, 5.09], "O32": [8.21, 7.13, 0.59], "O33": [2.55, 6.49, 1.58], "O34": [5.38, 1.32, 9.15], "O35": [4.0, 4.14, 4.92], "O36": [0.9, 0.68, 3.74], "O37": [10.39, 8.42, 1.27], "O38": [9.08, 2.22, 2.79], "O39": [0.43, 2.06, 1.6], "O40": [10.5, 5.2, 9.89], "O41": [5.85, 4.47, 8.34], "O42": [8.43, 3.48, 5.41], "O43": [0.14, 6.98, 8.76], "O44": [8.76, 6.06, 5.4], "O45": [2.18, 11.55, 1.0], "O46": [9.72, 10.61, 9.69], "O47": [0.37, 5.49, 5.24], "O48": [2.37, 10.06, 9.78], "O49": [11.27, 2.87, 10.47], "O50": [2.61, 6.65, 6.09], "O51": [4.87, 4.12, 2.52], "O52": [2.78, 4.05, 7.15], "O53": [8.74, 4.79, 3.16], "O54": [9.83, 7.63, 7.18], "O55": [2.08, 3.88, 0.6], "O56": [8.58, 0.67, 0.89], "O57": [3.46, 8.61, 2.96], "O58": [8.94, 10.24, 7.17], "O59": [8.21, 9.15, 2.38], "O60": [2.93, 8.65, 7.65], "O61": [7.23, 0.16, 3.11], "O62": [4.5, 8.36, 5.51], "O63": [6.49, 4.88, 4.53], "O64": [12.04, 5.45, 0.88], "O65": [10.86, 0.6, 8.24], "O66": [10.53, 2.55, 6.63], "O67": [8.22, 3.13, 7.99], "O68": [8.02, 5.79, 7.86], "O69": [1.38, 7.4, 3.87], "O70": [1.12, 1.52, 7.31], "O71": [4.06, 1.26, -0.15], "O72": [6.72, 2.42, 1.75], "Si73": [2.38, 0.64, 6.76], "Si74": [1.17, 6.89, 5.38], "Si75": [8.08, 4.83, 4.62], "Si76": [5.0, 4.93, 3.92], "Si77": [8.91, 2.57, 6.63], "Si78": [0.38, 11.02, 4.43], "Si79": [1.68, 5.13, 1.58], "Si80": [2.34, -0.01, 11.17], "Si81": [4.96, 5.73, 8.9], "Si82": [11.41, 1.22, 6.86], "Si83": [0.97, 2.71, 0.21], "Si84": [2.16, 7.78, 2.51], "Si85": [0.64, 4.23, 4.26], "Si86": [2.52, 4.12, 8.73], "Si87": [3.27, 9.99, 8.44], "Si88": [7.87, 1.35, 2.16], "Si89": [11.62, 9.34, 1.76], "Si90": [11.41, 7.98, 7.39], "Si91": [5.91, 3.77, 1.33], "Si92": [10.19, 10.55, 8.15], "Si93": [8.62, 11.03, -0.79], "Si94": [7.47, 4.44, 8.57], "Si95": [5.99, -0.18, 8.91], "Si96": [4.7, 8.15, 3.91], "Si97": [9.28, 6.15, 6.92], "Si98": [3.75, 7.59, 6.74], "Si99": [-0.37, 5.43, 8.9], "Si100": [9.73, 3.69, 2.53], "Si101": [0.83, 0.6, 2.14], "Si102": [4.27, 1.99, 10.14], "Si103": [7.25, 6.03, -0.09], "Si104": [7.87, 10.96, 6.2], "Si105": [8.8, 8.56, 1.0], "Si106": [10.65, 4.21, 11.17], "Si107": [7.23, 10.04, 3.3], "Si108": [2.95, 3.27, 5.77], "Ag109": [6.49, 8.43, 8.64]}}, "gap_in_hse06_ev": 7.45, "gap_in_r2scan_ev": 6.3, "levels": [{"charges": "+2/+1", "above_valence_edge_in_hse06_ev": -0.72, "below_conduction_edge_in_hse06_ev": 8.17, "notes_on_hse06": ["Here it lies below the valence edge, so charge +2 is at best metastable."]}, {"charges": "+1/0", "above_valence_edge_in_hse06_ev": 5.27, "below_conduction_edge_in_hse06_ev": 2.18, "above_valence_edge_in_r2scan_ev": 4.31}, {"charges": "0/−1", "above_valence_edge_in_hse06_ev": 6.16, "below_conduction_edge_in_hse06_ev": 1.29, "above_valence_edge_in_r2scan_ev": 5.2}], "vertical_levels": [{"from_charge": "+2", "to_charge": "+1", "above_valence_edge_in_hse06_ev": 0.6, "below_conduction_edge_in_hse06_ev": 6.85}, {"from_charge": "+1", "to_charge": "0", "above_valence_edge_in_hse06_ev": 6.28, "below_conduction_edge_in_hse06_ev": 1.17}, {"from_charge": "0", "to_charge": "+1", "above_valence_edge_in_hse06_ev": 4.3, "below_conduction_edge_in_hse06_ev": 3.14}, {"from_charge": "0", "to_charge": "−1", "above_valence_edge_in_hse06_ev": 7.61, "below_conduction_edge_in_hse06_ev": -0.16, "notes_on_hse06": ["Here it lies within the conduction band."]}, {"from_charge": "−1", "to_charge": "0", "above_valence_edge_in_hse06_ev": 4.38, "below_conduction_edge_in_hse06_ev": 3.07}], "u_by_charge_in_hse06_ev": {"+1": 5.99, "0": 0.88}, "states_in_hse06": [{"charge": "+2", "unpaired_electrons": 1, "carriers": "on or beside the defect", "correction_included_in_hse06_ev": 2.21, "bonds_of_the_added_Ag": "O at 2.14, O at 2.16, O at 2.26, O at 2.34 Å", "atoms_with_most_spin": [{"atom": "Ag109", "spin": 0.52}, {"atom": "O27", "spin": 0.17, "from_the_added_atom_angstrom": 2.1, "bonds": "Si at 1.66, Si at 1.68, Ag at 2.14 Å"}, {"atom": "O16", "spin": 0.1, "from_the_added_atom_angstrom": 2.3, "bonds": "Si at 1.65, Si at 1.68, Ag at 2.26 Å"}], "other_minima": [{"uncorrected_energy_over_this_in_hse06_ev": 0.22, "unpaired_electrons": 1, "carriers": "some trapped elsewhere in the film"}], "unpaired_electrons_tried_in_either_method": [1], "starts": {"HSE06": 3, "r²SCAN": 12}, "largest_force_ev_per_angstrom": 0.019, "relaxed_positions_of_atoms_that_moved_over_0.15_angstrom": {"O1": [5.83, 6.43, 10.13], "O27": [7.0, 10.51, 9.44], "O56": [8.35, 0.71, 0.78], "Ag109": [6.32, 8.51, 9.76]}}, {"charge": "+1", "unpaired_electrons": 0, "carriers": "on or beside the defect", "lowest_of_the_charges_tried_at_fermi_levels": "below 5.27 eV", "formation_energy_in_r2scan_ev": -1.32, "correction_included_in_hse06_ev": 0.68, "bonds_of_the_added_Ag": "none", "unpaired_electrons_tried_in_either_method": [0, 2], "starts": {"HSE06": 1, "r²SCAN": 15}, "largest_force_ev_per_angstrom": 0.02, "relaxed_positions_of_atoms_that_moved_over_0.15_angstrom": {"Ag109": [6.99, 8.15, 8.78]}}, {"charge": "0", "unpaired_electrons": 1, "carriers": "on or beside the defect", "lowest_of_the_charges_tried_at_fermi_levels": "above 5.27 eV and below 6.16 eV", "formation_energy_in_r2scan_ev": 2.98, "bonds_of_the_added_Ag": "none", "atoms_with_most_spin": [{"atom": "Ag109", "spin": 0.58}], "unpaired_electrons_tried_in_either_method": [1], "starts": {"HSE06": 1, "r²SCAN": 15}, "largest_force_ev_per_angstrom": 0.024, "relaxed_positions_of_atoms_that_moved_over_0.15_angstrom": {"O27": [7.14, 11.11, 9.48], "Ag109": [7.1, 8.23, 8.18]}}, {"charge": "−1", "unpaired_electrons": 0, "carriers": "on or beside the defect", "lowest_of_the_charges_tried_at_fermi_levels": "above 6.16 eV", "formation_energy_in_r2scan_ev": 8.19, "correction_included_in_hse06_ev": 0.13, "bonds_of_the_added_Ag": "Si at 2.40 Å", "unpaired_electrons_tried_in_either_method": [0], "starts": {"HSE06": 1, "r²SCAN": 13}, "largest_force_ev_per_angstrom": 0.03, "relaxed_positions_of_atoms_that_moved_over_0.15_angstrom": {"O1": [5.6, 5.73, 10.75], "O4": [4.68, 6.48, 7.31], "O5": [5.31, 3.44, 0.04], "O7": [1.2, 1.09, 10.44], "O8": [1.09, 4.59, 9.11], "O9": [3.2, 2.87, 9.39], "O11": [7.12, 4.75, 1.34], "O13": [3.55, 5.52, 9.34], "O18": [10.71, 5.17, 7.35], "O20": [1.73, 10.97, 5.18], "O22": [7.89, 4.5, 10.23], "O27": [7.09, 10.76, 9.47], "O29": [11.23, 3.53, 3.28], "O32": [8.25, 6.99, 0.71], "O36": [0.82, 0.76, 3.61], "O39": [0.31, 2.04, 1.43], "O40": [10.61, 5.34, 9.93], "O41": [5.92, 4.58, 8.47], "O44": [8.89, 6.01, 5.47], "O45": [2.09, 11.58, 0.86], "O47": [0.26, 5.54, 5.09], "O48": [2.27, 10.09, 9.66], "O50": [2.48, 6.7, 5.9], "O53": [8.94, 4.77, 3.27], "O59": [8.25, 9.0, 2.48], "O61": [7.37, 0.04, 3.16], "O63": [6.59, 5.02, 4.49], "O68": [8.19, 5.67, 7.92], "O69": [1.25, 7.45, 3.73], "O72": [6.62, 2.19, 1.93], "Si74": [1.05, 6.94, 5.24], "Si81": [5.13, 6.01, 9.0], "Si86": [2.68, 4.31, 8.79], "Si91": [5.99, 3.62, 1.48], "Si97": [9.4, 6.09, 6.99], "Si98": [3.71, 7.5, 6.61], "Si99": [-0.23, 5.52, 8.96], "Si101": [0.74, 0.61, 2.01], "Si103": [7.32, 5.79, 0.1], "Si105": [8.82, 8.43, 1.08], "Ag109": [6.32, 8.07, 9.27]}}], "notes_on_the_results": {"warnings": ["HSE06 often shares a hole between two O in silica, as at five of our six sites of Al there, where spin resonance finds it on one."]}}